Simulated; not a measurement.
{"formula": "Li4SrP2", "space_group": "R-3m", "property": "phonon spectrum", "method": {"name": "harmonic phonons by finite displacements in r²SCAN", "program": "The DFT code for the forces and phonopy 4.13 for the interpolation, with our own scripts for the force constants and sums", "known_error": "In our tests of r²SCAN on insulators without moments, the highest optical frequency at Γ, without any longitudinal shift, was typically 1.3% from the measured one (91 crystals) and the entropy at 298 K 1.2% (62), with nine in ten within about 6 and 4%, but one soft polar mode was 30% too low."}, "notes": ["The force constants are from frozen waves at 8 distinct wavevectors, on a superlattice that is at least 17 Å across.", "The LO–TO splitting is from Born charges and ε∞ found by perturbation theory with r²SCAN.", "The optical frequencies at Γ are without the shift of the longitudinal modes.", "The sums over the modes are given whether or not the crystal survives to each temperature, and leave out anharmonicity and thermal expansion.", "An instability between the calculated wavevectors could be missed, as could a weak one to a uniform strain.", "The Debye temperature is that of a Debye spectrum with the same mean frequency, and can lie far from the usual one, which rests on the sound waves.", "The dispersion's lines are in the reciprocal axes of the conventional cell, and run from Γ up to the wave that doubles the primitive cell. A point with * is interpolated, which is least sure for the lowest branches, and can make a real mode imaginary. At ζ = 0 the longitudinal modes have their shift for that direction.", "Wavevectors q are in the reciprocal axes of the conventional cell.", "The remaining notes are on the crystal's structure and ground state.", "The gap in r²SCAN is typically 20 to 30% too narrow, by our tests."], "structure": {"cell": {"a": 4.284, "c": 23.526}, "sites": [["Li", "6c", 0, 0, 0.1377], ["Li", "6c", 0, 0, 0.4298], ["Sr", "3a", 0, 0, 0], ["P", "6c", 0, 0, 0.2458]], "relaxed_in": "r²SCAN", "starting_structure": "a calculated one from the Materials Project"}, "values": {"has_imaginary_modes": false, "highest_frequency_cm-1": 477, "optical_frequencies_at_gamma_cm-1": [119, 119, 141, 141, 163, 209, 250, 276, 276, 305, 326, 326, 377, 391, 447, 447, 453, 453], "highest_longitudinal_frequency_at_gamma_cm-1": 475, "frequencies_at_zone_boundary_cm-1": {"q = (0, 0, 3/2)": [57, 57, 97, 97, 112, 146, 146, 153, 237, 259, 277, 277, 305, 325, 325, 380, 428, 447, 447, 453, 453], "q = (1/2, 0, 1/2)": [94, 103, 110, 166, 170, 177, 178, 219, 234, 240, 259, 267, 295, 322, 337, 369, 381, 443, 455, 455, 476], "q = (0, 1/2, 1)": [94, 96, 115, 156, 170, 177, 181, 227, 231, 233, 258, 263, 299, 322, 337, 369, 383, 442, 456, 461, 476]}, "dispersion_cm-1": {"(ζ, 0, 0)": {"ζ = 0": [0, 0, 0, 119, 132, 141, 141, 163, 209, 250, 276, 305, 326, 326, 337, 377, 391, 447, 453, 453, 475], "ζ = 3/8*": [90, 94, 106, 156, 164, 167, 194, 222, 229, 243, 251, 259, 297, 323, 342, 368, 383, 443, 454, 464, 470], "ζ = 3/4": [78, 89, 96, 139, 156, 161, 186, 197, 219, 242, 259, 266, 301, 324, 349, 373, 387, 445, 453, 460, 469], "ζ = 9/8*": [62, 67, 93, 114, 133, 150, 160, 168, 218, 253, 272, 272, 314, 324, 339, 376, 407, 446, 453, 455, 462], "ζ = 3/2": [94, 96, 115, 156, 170, 177, 181, 227, 231, 233, 258, 263, 299, 322, 337, 369, 383, 442, 456, 461, 476]}, "(ζ, ζ, 0)": {"ζ = 0": [0, 0, 0, 119, 132, 141, 141, 163, 209, 250, 276, 305, 326, 326, 337, 377, 391, 447, 453, 453, 475], "ζ = 1/6*": [80, 84, 99, 150, 160, 175, 199, 200, 213, 232, 259, 273, 297, 309, 362, 376, 376, 446, 446, 461, 474], "ζ = 1/4": [95, 103, 106, 157, 187, 194, 195, 216, 236, 239, 249, 275, 278, 303, 356, 359, 385, 439, 442, 470, 472], "ζ = 1/3*": [98, 105, 111, 167, 167, 189, 218, 228, 242, 243, 249, 271, 273, 297, 352, 353, 394, 435, 437, 472, 472], "ζ = 1/2": [94, 96, 115, 156, 170, 177, 181, 227, 231, 233, 258, 263, 299, 322, 337, 369, 383, 442, 456, 461, 476]}, "(0, 0, ζ)": {"ζ = 0": [0, 0, 0, 119, 119, 141, 141, 209, 225, 259, 276, 276, 305, 326, 326, 377, 429, 447, 447, 453, 453], "ζ = 3/8*": [19, 19, 34, 116, 116, 142, 142, 201, 229, 259, 276, 276, 305, 326, 326, 377, 429, 447, 447, 453, 453], "ζ = 3/4*": [37, 37, 67, 109, 109, 144, 144, 185, 234, 259, 277, 277, 305, 325, 325, 378, 429, 447, 447, 453, 453], "ζ = 9/8*": [51, 51, 97, 101, 101, 146, 146, 166, 236, 259, 277, 277, 305, 325, 325, 380, 428, 447, 447, 453, 453], "ζ = 3/2": [57, 57, 97, 97, 112, 146, 146, 153, 237, 259, 277, 277, 305, 325, 325, 380, 428, 447, 447, 453, 453]}}, "density_of_states": {"bin_width_cm-1": 25, "percent_of_modes": [0, 0, 1, 8, 5, 2, 9, 8, 6, 9, 8, 4, 6, 3, 6, 5, 0, 7, 11, 1]}, "mean_frequency_cm-1": 271, "mean_frequency_by_element_cm-1": {"Li": 340, "Sr": 108, "P": 214}, "debye_temperature_of_the_mean_frequency_K": 520, "widest_gap_cm-1": 6, "branch_groups": [{"branches": 17, "range_cm-1": [0, 429], "kinetic_energy_percent": {"Li": 48, "P": 34, "Sr": 18}}, {"branches": 4, "range_cm-1": [435, 477], "kinetic_energy_percent": {"Li": 95}}], "zero_point_energy_meV_per_atom": 50.4, "vibrational_free_energy_meV_per_atom": {"50 K": 50, "100 K": 48, "200 K": 37, "298 K": 18, "600 K": -83, "1000 K": -274}, "vibrational_entropy_J_per_K_mol_atoms": {"50 K": 1.4, "100 K": 5.7, "200 K": 15.4, "298 K": 23.3, "600 K": 39.3, "1000 K": 51.7}, "isochoric_heat_capacity_J_per_K_mol_atoms": {"50 K": 3.3, "100 K": 9.8, "200 K": 18.0, "298 K": 21.3, "600 K": 23.9, "1000 K": 24.6}, "isochoric_specific_heat_at_298_K_J_per_g_K": 0.84, "mean_on_site_force_constant_N_per_m": {"Li": 52, "Sr": 72, "P": 93}, "rms_displacement_along_one_axis_at_298_K_Å": {"Li": 0.127, "Sr": 0.098, "P": 0.09}, "rms_displacement_along_one_axis_at_0_K_Å": {"Li": 0.09, "Sr": 0.044, "P": 0.054}, "rms_displacement_by_axis_at_298_K_Å": {"Li": {"c": 0.139, "perpendicular to c": 0.121}, "Sr": {"c": 0.092, "perpendicular to c": 0.101}, "P": {"c": 0.098, "perpendicular to c": 0.086}}}, "ground_state": {"method": "r²SCAN", "program": "dft", "energy_above_hull_meV_per_atom": 0, "magnetic_order": "none"}, "notes_on_the_results": {"notes": ["The zone's boundary is listed only where a wave doubles the cell. The softest mode there has 78% of its kinetic energy on Sr and 18% on P, and moves the atoms mostly perpendicular to c. Sr moves furthest."]}, "run_times": {"this_property": ["r²SCAN single point, 9 runs (7 atoms, 256 k-points): 7 to 17 s each on 4 vCPUs (AMD EPYC), summing to 2.1 min.", "r²SCAN single point, 46 runs: from 5 s (14 atoms, 128 k-points) to 20 s (28 atoms, 64 k-points) on 16 vCPUs (AMD EPYC), summing to 10 min.", "r²SCAN DFPT permittivity and Born charges with their ground state (7 atoms, 196 k-points, further k-points of its own for the field's response): 11 s on 16 vCPUs (AMD EPYC).", "phonopy, phonon spectrum and thermal properties from given force constants (7 atoms): 2 s on 4 vCPUs (AMD EPYC).", "phonopy, phonon density of states from given force constants (7 atoms): 2 s on 4 vCPUs (AMD EPYC).", "phonopy, phonon dispersion from given force constants (7 atoms): 2 s on 4 vCPUs (AMD EPYC).", "Together these used 2.8 vCPU-hours."]}}